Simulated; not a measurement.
{"formula": "La2OTe2", "space_group": "Ibam", "property": "Bader charges", "method": {"name": "r²SCAN+rVV10, with Bader's analysis of the density", "program": "our DFT code", "known_error": "In our tests on over 100 crystals, our DFT code's and VASP's mean charges of an element differed by 0.01 e in the median, and by about 0.3 e at most, in perchlorates, where our DFT code's match a calculation with all the electrons."}, "notes": ["A Bader charge is not an oxidation state: in a salt it's usually smaller, and in an alloy it also counts how the atoms share the space.", "Our own script averages the atoms' charges, and gives any maximum of the density on a bond between two like atoms of a non-metal or metalloid to those atoms.", "The values leave out spin–orbit coupling.", "The remaining notes are on the crystal's structure and ground state.", "Without spin–orbit coupling, a narrow gap in r²SCAN+rVV10 of a compound of Sb, Te, Hg or Tl can be too wide as well as too narrow.", "With spin–orbit coupling a gap in r²SCAN+rVV10 is usually too narrow, so it needn't be nearer the real one than the gap without."], "structure": {"cell": {"a": 6.837, "b": 12.998, "c": 6.313}, "sites": [["La", "8j", 0.1872, 0.0998, 0], ["O", "4a", 0, 0, 0.25], ["Te", "8j", 0.1719, 0.3521, 0]], "relaxed_in": "r²SCAN+rVV10", "starting_structure": "a calculated one from the Alexandria database"}, "values": {"mean_charges_e": {"La": 1.89, "O": -1.36, "Te": -1.21}, "mean_basin_volumes_Å3": {"La": 21.7, "O": 12.8, "Te": 42.0}}, "ground_state": {"method": "r²SCAN+rVV10", "program": "our DFT code", "energy_above_hull_meV_per_atom": 45, "magnetic_order": "none"}, "run_times": {"this_property": ["Our DFT code, r²SCAN+rVV10 single point with Bader charges (10 atoms, 128 k-points): 19 s on 4 vCPUs (AMD EPYC)."]}}